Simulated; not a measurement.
{"formula": "MnMo6Te6", "space_group": "C2/m", "property": "band gap", "method": {"name": "HSE06, without phonons or spin–orbit coupling", "program": "dft", "known_error": "In our tests HSE06 left no gap in two magnets that are measured to have one of about 1 eV or more."}, "notes": ["The calculation keeps the crystal's symmetry, so it could miss a gap that needs orbitals or charges to order, or atoms to pair.", "The remaining notes are on the crystal's structure and ground state.", "r²SCAN+rVV10 can give a metal moments that are too large, or that the real one lacks, and can choose the wrong order."], "caution": "The crystal's structure or ground state is in some doubt; see the notes after the results.", "values": {"band_gap_eV": 0.0}, "structure": {"cell": {"a": 17.84, "b": 4.551, "c": 9.327, "beta": 121.22}, "sites": [["Mn", "2a", 0, 0, 0], ["Mo", "4i", 0.1512, 0, 0.9283], ["Mo", "4i", 0.2874, 0, 0.8848], ["Mo", "4i", 0.3124, 0, 0.1888], ["Te", "4i", 0.1194, 0, 0.6003], ["Te", "4i", 0.1753, 0, 0.2586], ["Te", "4i", 0.4657, 0, 0.1725]], "relaxed_in": "r²SCAN+rVV10", "starting_structure": "a guess, made by putting other elements into another crystal's structure, and relaxing or resizing it with learned potentials"}, "ground_state": {"method": "r²SCAN+rVV10", "program": "dft", "energy_above_hull_meV_per_atom": 0, "band_gap_eV": 0.0, "band_gap_with_spin_orbit_eV": 0.0, "magnetic_order": "ferromagnetic", "kind_of_order_is_decided_in_this_method": false}, "notes_on_the_results": {"notes": ["Neither spin has a gap at the Fermi level in HSE06.", "The remaining notes are on the crystal's structure and ground state.", "The magnetic order is undecided, since the lowest states are too close to rank with confidence."]}, "run_times": {"this_property": ["HSE06 single point with band energies (13 atoms, 60 k-points, bands at 6 k-points, spin-polarised): 1.8 min on 16 vCPUs (AMD EPYC).", "HSE06 single point with band energies (13 atoms, 60 k-points, bands at 6 k-points, spin-polarised): 1.9 min on 32 vCPUs (AMD EPYC).", "PBEsol+U single point, 5 runs (13 atoms, 12 k-points, spin-polarised): 17 to 24 s each on 4 vCPUs (AMD EPYC), summing to 97 s.", "PBEsol+U search for the lowest filling of the orbitals (13 atoms, 12 k-points, spin-polarised, light settings): 2.8 min on 4 vCPUs (AMD EPYC).", "Together these used 1.8 vCPU-hours."]}}